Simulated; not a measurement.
{"formula": "PbSn2Se3", "space_group": "P-3m1", "property": "orbital make-up of the electronic states", "method": {"name": "r²SCAN+rVV10, with Löwdin's projections of the states", "program": "our DFT code", "known_error": "In our tests on 61 crystals, our DFT code and VASP agreed within 0.05 eV on a centre and 1 point on a share nine times in ten, but another choice of orbitals often changes a share by 10 to 60% of itself, and typically moves a centre by 0.1 eV, or by 0.3 for an early metal's d and 0.7 for a metal's p."}, "notes": ["Our DFT code projects the states on free atoms' orbitals, made orthogonal by Löwdin's method, and our own script averages over energy, so counts and shares are approximate.", "A shell's centre is the mean energy of the middle 80% of its filled states, over all its element's atoms, and its marks are the means around their 10% and 90% points. Its count includes its share of the bonds, so a formally empty shell has one too.", "Energies are from the Fermi level, and states are counted down to −17 eV. A shell may have gaps between its marks, so its centre is a mean and needn't be a level. Weight in a distant band can pull a mark far out, and the centre too.", "Densities of states are of both spins, and are converged to about 5%, except beside narrow peaks and in dips. Those at the Fermi level are averaged over about 0.1 eV, so beside a steep edge they take in its tail.", "The rest of the states lies in shells that aren't named, such as most elements' outer s, or in no orbital, as between the atoms.", "These states are calculated without spin–orbit coupling, which would split Pb 6p, Se 4p and Sn 5p.", "The remaining notes are on the crystal's structure and ground state.", "The ground state's two gaps alone don't show whether spin–orbit coupling has inverted the bands."], "caution": "The crystal's structure or ground state is in some doubt; see the notes after the results.", "structure": {"cell": {"a": 4.268, "c": 10.456}, "sites": [["Pb", "1a", 0, 0, 0], ["Sn", "2d", "1/3", "2/3", 0.3364], ["Se", "1b", 0, 0, 0.5], ["Se", "2d", "1/3", "2/3", 0.8262]], "relaxed_in": "r²SCAN+rVV10", "starting_structure": "a calculated one from the Materials Project"}, "values": {"filled_shells": {"Pb 6s": {"electrons_per_atom": 1.9, "centre_eV": -8.24, "lower_mark_eV": -10.0, "upper_mark_eV": -2.5}, "Pb 6p": {"electrons_per_atom": 1.7, "centre_eV": null, "lower_mark_eV": null, "upper_mark_eV": -1.4}, "Sn 5s": {"electrons_per_atom": 1.9, "centre_eV": -6.31, "lower_mark_eV": -9.2, "upper_mark_eV": -1.1}, "Sn 5p": {"electrons_per_atom": 1.7, "centre_eV": null, "lower_mark_eV": null, "upper_mark_eV": -1.9}, "Se 4p": {"electrons_per_atom": 4.5, "centre_eV": -3.44, "lower_mark_eV": -6.8, "upper_mark_eV": -1.4}}, "states_at_the_fermi_level_per_eV_per_atom": 0.008, "mean_states_per_eV_per_atom_in_ranges_from_the_fermi_level": {"−1.5 to 0 eV": 0.31, "−0.3 to 0 eV": 0.011, "0 to 0.3 eV": 0.025, "0 to 1.5 eV": 0.33}, "shares_at_the_fermi_level_percent": {"Sn 5p": 31, "Se 4p": 24, "Pb 6p": 17, "Sn 5s": 11, "Pb 6s": 3, "the rest": 15}, "states_at_the_fermi_level_per_eV_per_atom_of_its_element": {"Pb 6s": 0.001, "Pb 6p": 0.008, "Sn 5s": 0.002, "Sn 5p": 0.007, "Se 4p": 0.004}}, "ground_state": {"method": "r²SCAN+rVV10", "program": "our DFT code", "energy_above_hull_meV_per_atom": 31, "magnetic_order": "none"}, "notes_on_the_results": {"notes": ["Part of Pb 6p lies far down, among the s bands, which pull its lower mark down to −13.1 eV, and can pull its centre too, which comes out at −4.57 eV, so neither is given as a value.", "Part of Sn 5p lies far down, among the s bands, which pull its lower mark down to −13.1 eV, and can pull its centre too, which comes out at −4.76 eV, so neither is given as a value.", "Within 1.5 eV of the Fermi level the density of states, per eV and atom and averaged over about 0.1 eV, is highest (0.75) at +1.45 eV. Within 1.5 eV of the Fermi level it is lowest (0.003) at −0.05 eV.", "The remaining notes are on the crystal's structure and ground state.", "The ground state's bands, in r²SCAN+rVV10, touch or overlap only slightly, and that functional can close a real gap."]}, "run_times": {"this_property": ["Our DFT code, r²SCAN+rVV10 single point with density of states (6 atoms, 192 k-points, 2,268-point k-mesh for the density of states): 17 s on 16 vCPUs (Intel Xeon)."]}}